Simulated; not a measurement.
{"formula": "C16H15ClN2O", "space_group": "P-1", "property": "relaxed structure and formation energy", "method": {"name": "r²SCAN+rVV10", "program": "dft", "known_error": "On molecular and organic crystals with hydrogen in our tests, none with a Hubbard U, it put 14 formation energies 0.1 eV per atom below their measured enthalpies, and made volumes 5% too small, on average. Its competing phases and elements may have used any of our builds. Put on one zero, their energies agreed within 0.13 meV per atom in nine of ten, but about one magnetic run in fifty ended in another state."}, "notes": ["The hull is built from a list of measured and predicted phases of these elements, in the same method. Most of those were relaxed by a learned potential and then loosely by DFT, which in a few left the potential's cell as it was.", "The formation energy leaves out zero-point energy, which matters with so much hydrogen, and in our tests those of compounds rich in N–H bonds lay 0.06 to 0.19 eV per atom below their measured enthalpies.", "The cohesive energy is relative to free atoms, and not to free molecules.", "An organic compound can lie far above the hull and still keep, since its bonds change only over high barriers.", "The groups are judged by their atoms' distances, and leave out bonds to metals.", "A label such as C1 counts that element's sites, in the structure's order.", "The formation energy is relative to graphite, H₂ molecules, O₂ molecules, N₂ molecules and Cl₂ molecules.", "Our list of phases has no other structure of this formula, so none was compared."], "caution": "Some of these results are doubtful; see the notes after them.", "structure": {"cell": {"a": 7.471, "b": 10.434, "c": 9.847, "alpha": 101.61, "beta": 112.83, "gamma": 95.52}, "sites": [["C", "2i", -0.0007, 0.2649, 0.0019], ["C", "2i", 0.0533, 0.8607, 0.1115], ["C", "2i", 0.0762, 0.5777, 0.8176], ["C", "2i", 0.1062, 0.2881, 0.5455], ["C", "2i", 0.1267, 0.6956, 0.9288], ["C", "2i", 0.1417, 0.1209, 0.3416], ["C", "2i", 0.103, 0.5081, 0.2266], ["C", "2i", 0.179, 0.3541, 0.0496], ["C", "2i", 0.2214, 0.9515, 0.1576], ["C", "2i", 0.2528, 0.2253, 0.4942], ["C", "2i", 0.2299, 0.4741, 0.1591], ["C", "2i", 0.2727, 0.0777, 0.2661], ["C", "2i", 0.3837, 0.1624, 0.6155], ["C", "2i", 0.4415, 0.1667, 0.2989], ["C", "2i", 0.4274, 0.8704, 0.7669], ["C", "2i", 0.4836, 0.3059, 0.3916], ["H", "2i", 0.0081, 0.211, 0.5579], ["H", "2i", 0.0155, 0.3374, 0.463], ["H", "2i", 0.0247, 0.1604, 0.2636], ["H", "2i", 0.0535, 0.1176, 0.8417], ["H", "2i", 0.0657, 0.0356, 0.3597], ["H", "2i", 0.1768, 0.5546, 0.7653], ["H", "2i", 0.185, 0.3604, 0.6562], ["H", "2i", 0.1452, 0.6008, 0.3143], ["H", "2i", 0.2657, 0.7609, 0.9607], ["H", "2i", 0.294, 0.088, 0.6387], ["H", "2i", 0.3243, 0.932, 0.1064], ["H", "2i", 0.3699, 0.5388, 0.1917], ["H", "2i", 0.3894, 0.4285, 0.5273], ["H", "2i", 0.4703, 0.2384, 0.7223], ["H", "2i", 0.4869, 0.1142, 0.579], ["O", "2i", 0.3945, 0.6069, 0.6127], ["N", "2i", 0.3247, 0.9114, 0.821], ["N", "2i", 0.3771, 0.3308, 0.4731], ["Cl", "2i", 0.3468, 0.3165, 0.9724]], "relaxed_in": "r²SCAN+rVV10", "before_relaxation": {"source": "a measured one from the Crystallography Open Database", "space_group": "P-1", "cell": {"a": 7.604, "b": 10.152, "c": 10.479, "alpha": 102.27, "beta": 108.69, "gamma": 96.46}, "sites": [["C", "2i", 0.0223, 0.2662, 0.005], ["C", "2i", 0.039, 0.8593, 0.1086], ["C", "2i", 0.0425, 0.5713, 0.8186], ["C", "2i", 0.0892, 0.2862, 0.5298], ["C", "2i", 0.097, 0.6903, 0.9242], ["C", "2i", 0.129, 0.1182, 0.3352], ["C", "2i", 0.136, 0.509, 0.2216], ["C", "2i", 0.1998, 0.3502, 0.0468], ["C", "2i", 0.2065, 0.9435, 0.1554], ["C", "2i", 0.2303, 0.2175, 0.4789], ["C", "2i", 0.2556, 0.47, 0.1529], ["C", "2i", 0.2605, 0.0725, 0.2617], ["C", "2i", 0.3378, 0.1446, 0.5842], ["C", "2i", 0.4277, 0.159, 0.2951], ["C", "2i", 0.4393, 0.8781, 0.7701], ["C", "2i", 0.4754, 0.2995, 0.3901], ["H", "2i", 0.0024, 0.2246, 0.5404], ["H", "2i", 0.0116, 0.3352, 0.4605], ["H", "2i", 0.0404, 0.1578, 0.2809], ["H", "2i", 0.0553, 0.1168, 0.8501], ["H", "2i", 0.0575, 0.0351, 0.3444], ["H", "2i", 0.1295, 0.5451, 0.7732], ["H", "2i", 0.1573, 0.3513, 0.6193], ["H", "2i", 0.1779, 0.5907, 0.2976], ["H", "2i", 0.2275, 0.7456, 0.9491], ["H", "2i", 0.2457, 0.0788, 0.5916], ["H", "2i", 0.3, 0.9227, 0.1146], ["H", "2i", 0.3777, 0.5263, 0.1769], ["H", "2i", 0.382, 0.403, 0.514], ["H", "2i", 0.3929, 0.216, 0.6842], ["H", "2i", 0.4451, 0.11, 0.559], ["O", "2i", 0.3972, 0.6132, 0.609], ["N", "2i", 0.3344, 0.9145, 0.8212], ["N", "2i", 0.3664, 0.3243, 0.4661], ["Cl", "2i", 0.3589, 0.306, 0.9654]]}}, "values": {"formation_energy_eV_per_atom": -0.085, "energy_above_hull_meV_per_atom": 227, "cohesive_energy_eV_per_atom": 5.0, "band_gap_eV": 1.86, "gap_is_direct": false, "least_direct_gap_eV": 1.87, "density_g_per_cm3": 1.4, "volume_Å3_per_atom": 9.71, "magnetic_order": "none", "covalent_groups_of_non_metals_per_formula_unit": {"C16H15ClN2O": 1}, "dimensions_of_bonding": 0, "is_polar": false, "nearest_neighbours_Å": {"H–N": 1.03, "C–H": 1.08, "C–N": 1.16, "C–O": 1.24, "C–C": 1.36, "C–Cl": 1.74}, "neighbours": {"C1, C12 and C14": "3 C at 1.38 to 1.49 Å", "C2, C3, C5, C7, C9 and C11": "1 H at 1.08 to 1.09 Å and 2 C at 1.36 to 1.45 Å (C–C–C 120 to 125°)", "C4 and C13": "3 H at 1.09 Å and 1 C at 1.52 to 1.53 Å", "C6": "2 H at 1.09 and 1.10 Å (106° apart) and 2 C at 1.49 and 1.53 Å (C–C–C 113°)", "C8": "2 C at 1.39 and 1.41 Å (122° apart) and 1 Cl at 1.74 Å", "C10": "1 N at 1.47 Å and 3 C (1 at 1.52 and 2 at 1.53 Å)", "C15": "1 N at 1.16 Å and 1 C at 1.41 Å (N–C–C 174°)", "C16": "1 O at 1.24 Å, 1 N at 1.34 Å and 1 C at 1.48 Å", "H1, H2, H3, H4, H5, H6, H7, H8, H9, H10, H11, H12, H14 and H15": "1 C at 1.08 to 1.10 Å", "H13": "1 N at 1.03 Å, facing 1 O at 1.87 Å (N–H···O 176°)", "O": "1 C at 1.24 Å", "N1": "1 C at 1.16 Å", "N2": "1 H at 1.03 Å and 2 C at 1.34 and 1.47 Å (C–N–C 123°)", "Cl": "1 C at 1.74 Å"}, "lowest_mixture_of_other_formulas": [{"formula": "C", "share_of_atoms": 0.414}, {"formula": "CH4", "space_group": "I-43m", "share_of_atoms": 0.214, "formation_energy_eV_per_atom": -0.258, "structure_is_from": "the Materials Project"}, {"formula": "NH3·H2O", "space_group": "Pbca", "share_of_atoms": 0.2, "formation_energy_eV_per_atom": -0.675}, {"formula": "NH4Cl", "space_group": "P-43m", "share_of_atoms": 0.171, "formation_energy_eV_per_atom": -0.706, "structure_is_from": "the Materials Project"}], "energy_above_that_mixture_meV_per_atom": 227}, "measured": ["The calculation began from the structure of COD 8103362 (Zeitschrift für Kristallographie - New Crystal Structures 227, 175, 2012)."], "notes_on_the_results": {"notes": ["DFT reaches this structure both by itself and after a learned potential has taken the relaxation's first steps. No distortion of lower symmetry was looked for, except any that an order of spins or orbitals brings, so the crystal may be unstable against one.", "Its volume ends 7% smaller and its cell's c ends 6% shorter than in the measured structure from which it began. The calculation leaves out thermal and zero-point expansion.", "The strongest bonds, judged by their lengths, form separate C₁₆H₁₅ON₂Cl groups, and the shortest contact between those is H–O at 1.87 Å. Between atoms other than H it is O–N at 2.90 Å.", "No moments survive from a start with parallel spins.", "The band gap is indirect, from the zone-boundary point k = (0, 0.5, −0.5) to the zone-boundary point k = (0.5, −0.5, 0). The least direct gap lies at a point near k = (0.27, −0.5, 0.25). Here k is in the reciprocal axes of the conventional cell.", "In our tests on crystals of molecules, so narrow a gap in r²SCAN+rVV10 was typically 25 to 40% narrower than HSE06's, which may itself be too narrow."]}, "run_times": {"relaxation_and_ground_state": ["The learned potential PET-MAD, first guess at the structure, which DFT may not use (70 atoms): 34 s on 4 vCPUs (Intel Xeon).", "r²SCAN+rVV10 single point, 2 runs (70 atoms, spin-polarised): 22 s (12 k-points) and 32 s (18 k-points) on 16 vCPUs (Intel Xeon).", "r²SCAN+rVV10 relaxation, 5 runs (70 atoms): from 14 s (12 k-points, 2 steps) to 84 s (12 k-points, 17 steps) on 16 vCPUs (Intel Xeon), summing to 4.0 min.", "r²SCAN+rVV10 single point with band energies, 3 runs (70 atoms, 18 k-points): from 17 s (bands at 15 k-points) to 50 s (bands at 65 k-points) on 16 vCPUs (Intel Xeon), summing to 96 s.", "Together these used 1.8 vCPU-hours."]}}